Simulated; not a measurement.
{"formula": "MgZnNiF6", "space_group": "P-31c", "property": "electric field gradients and quadrupole couplings", "method": {"name": "r²SCAN+U (U = 2.4 eV on Ni)", "program": "our DFT code", "known_error": "In our tests on 74 crystals, none a known magnet or with a U, 83 quadrupole couplings lay typically 10% from the measured ones, but small ones can be far off, and in four salts with nearly degenerate d orbitals Fe's Mössbauer splittings were mostly 1.6 to 3 times too large."}, "notes": ["The gradients are for atoms at rest. Vzz is the tensor's principal value of largest size. A coupling is the size of eQVzz/h, for the isotope's tabulated quadrupole moment Q (Stone, IAEA, INDC(NDS)-0833, 2021).", "The gradient at Ni is less sure than the known error says. In our repeats of gradients over 0.3 × 10²¹ V/m² that passed our other checks, our DFT code's and VASP's sizes differed by over a quarter at 17 of 48 sites of Ni and 12 of 44 of Ir, against 4% of all others.", "The gradients are those of the magnetic state, whose order, uneven filling of the orbitals or slight distortion can give a site a gradient or an asymmetry that the structure's symmetry forbids. Where it makes a site's atoms differ, the largest is given. An NQR line leaves out the hyperfine field of that order, which would split it.", "The remaining notes are on the crystal's structure and ground state.", "In our tests on five chlorides and bromides, the gap in r²SCAN with a U was up to 1.5 eV too narrow. We have tested no fluoride, whose gap may be several eV too narrow.", "r²SCAN+U can choose the wrong magnetic order, or give one to a crystal that really has none."], "caution": "Some of these results are doubtful; see the notes after them.", "structure": {"cell": {"a": 5.09, "c": 8.765}, "sites": [["Mg", "2c", "1/3", "2/3", 0.25], ["Zn", "2d", "2/3", "1/3", 0.25], ["Ni", "2b", 0, 0, 0], ["F", "12i", 0.0068, 0.3361, 0.1286]], "relaxed_in": "r²SCAN+U (U = 2.4 eV on Ni)", "starting_structure": "a calculated one from the Alexandria database"}, "values": {"sites": {"Mg": {"Vzz_1e21_V_per_m2": 0.38, "asymmetry": 0.0, "isotope": "25Mg", "quadrupole_coupling_size_MHz": 1.84, "highest_NQR_line_MHz": 0.553}, "Zn": {"Vzz_1e21_V_per_m2": 1.49, "asymmetry": 0.0, "Vzz_axis": "along c", "isotope": "67Zn", "quadrupole_coupling_size_MHz": 4.4, "highest_NQR_line_MHz": 1.32}, "Ni": {"Vzz_1e21_V_per_m2": -0.127, "asymmetry": 0.0, "isotope": "61Ni", "quadrupole_coupling_size_MHz": 0.496, "highest_NQR_line_MHz": 0.248}, "F": {"Vzz_1e21_V_per_m2": -7.84, "asymmetry": 0.97}}}, "ground_state": {"method": "r²SCAN+U", "program": "our DFT code", "energy_above_hull_meV_per_atom": 41, "magnetic_order": "antiferromagnetic"}, "notes_on_the_results": {"notes": ["Where the asymmetry is near 1, Vzz's sign and axis say little."]}, "run_times": {"this_property": ["Our DFT code, r²SCAN+U single point with electric field gradients (18 atoms, 320 k-points, spin-polarised): 25 s on 16 vCPUs (AMD EPYC)."]}}